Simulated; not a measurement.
{"formula": "GdFe2Si2", "space_group": "I4/mmm", "property": "electric field gradients and quadrupole couplings", "method": {"name": "r²SCAN", "program": "dft", "known_error": "In our tests on 74 crystals, none a known magnet or with a U, 83 quadrupole couplings lay typically 10% from the measured ones, but small ones can be far off, and in four salts with nearly degenerate d orbitals Fe's Mössbauer splittings were mostly 1.6 to 3 times too large."}, "notes": ["The gradients are for atoms at rest. Vzz is the tensor's principal value of largest size. A coupling is the size of eQVzz/h, for the isotope's tabulated quadrupole moment Q (Stone, IAEA, INDC(NDS)-0833, 2021).", "Spin–orbit coupling is left out, which can move the gradients at and beside Gd. In our tests it moved some heavy elements' by next to nothing, and Bi's in Bi₂Se₃ by over half.", "The gradient at Gd is less sure than the known error says: in our tests on three metals, Gd's was 0.4 to 1.6 times the measured one.", "The gradients are those of the magnetic state, whose order, uneven filling of the orbitals or slight distortion can give a site a gradient or an asymmetry that the structure's symmetry forbids. Where it makes a site's atoms differ, the largest is given. An NQR line leaves out the hyperfine field of that order, which would split it.", "The remaining notes are on the crystal's structure and ground state.", "r²SCAN can give a metal moments that are too large, or that the real one lacks, and can choose the wrong order."], "caution": "Some of these results are doubtful; see the notes after them.", "structure": {"cell": {"a": 3.88, "c": 10.48}, "sites": [["Gd", "2a", 0, 0, 0], ["Fe", "4d", 0, 0.5, 0.25], ["Si", "4e", 0, 0, 0.3842]], "relaxed_in": "r²SCAN", "starting_structure": "a calculated one from the Materials Project"}, "values": {"sites": {"Gd": {"Vzz_1e21_V_per_m2": -2.81, "asymmetry": 0.0, "Vzz_axis": "along c", "isotope": "155Gd", "quadrupole_coupling_size_MHz": 86.4, "highest_NQR_line_MHz": 43.2}, "Fe": {"Vzz_1e21_V_per_m2": -1.61, "asymmetry": 0.0}, "Si": {"Vzz_1e21_V_per_m2": 1.89, "asymmetry": 0.0}}}, "ground_state": {"method": "r²SCAN", "program": "dft", "energy_above_hull_meV_per_atom": 0, "magnetic_order": "ferromagnetic"}, "notes_on_the_results": {"notes": ["At Fe and Si, a coarser mesh of k-points may change the gradient by up to a quarter, or by 0.04 × 10²¹ V/m² where it is small."]}, "run_times": {"this_property": ["r²SCAN single point with electric field gradients (5 atoms, 5,400 k-points, spin-polarised): 43 s on 16 vCPUs (AMD EPYC).", "r²SCAN single point with electric field gradients (5 atoms, 2,304 k-points, spin-polarised): 65 s on 4 vCPUs (AMD EPYC).", "Together these used 16 vCPU-minutes."]}}